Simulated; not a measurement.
{"formula": "Rb3LiPtO4", "space_group": "C2/c", "property": "refractive index and optical absorption", "method": {"name": "r²SCAN by independent particles, moved to HSE06's gap, without excitons, local fields, phonons or spin–orbit coupling", "program": "dft", "known_error": "We have no test on magnets, and in our tests on 54 other crystals with direct gaps over 1.2 eV, it missed the refractive index measured below the gap by 3% on average."}, "notes": ["Spin–orbit coupling, which is left out, may change the gap and this spectrum.", "The onsets share the error of HSE06's gap. In our one test on a magnet of a 4d or 5d metal HSE06's gap was about 2 eV wider than the measured one, and in 44 magnetic insulators of 3d metals it missed by 0.7 eV on average.", "Coordinates of k are in the reciprocal axes of the conventional cell.", "The remaining notes are on the crystal's structure and ground state.", "The magnetic orders were compared without spin–orbit coupling, which is strong on Pt, and can change which is lowest.", "r²SCAN can choose the wrong magnetic order, or give one to a crystal that really has none."], "caution": "Some of these results are doubtful; see the notes after them.", "values": {"refractive_index_at_long_wavelengths": 2.03, "electronic_permittivity": 4.14, "refractive_index_at_589_nm": 2.12, "refractive_index_at_589_nm_by_polarisation": {"along b": 1.9, "at 11° from c": 2.01, "at 26° from a": 2.45}, "birefringence_at_long_wavelengths": 0.303, "birefringence_at_589_nm": 0.55, "abbe_number": null, "onset_of_direct_absorption_at_1_per_μm_eV": 1.53, "onset_above_band_gap_eV": 0.01, "onset_of_direct_absorption_at_10_per_μm_eV": 2.3, "direct_absorption_at_589_nm_per_μm": 0.031, "efficiency_of_an_ideal_solar_cell_0.5_μm_thick_by_direct_absorption_percent": 23.7}, "structure": {"cell": {"a": 10.89, "b": 10.127, "c": 6.081, "beta": 105.13}, "sites": [["Rb", "4e", 0, 0.0921, 0.25], ["Rb", "8f", 0.1607, 0.4089, 0.4838], ["Li", "4e", 0, 0.7738, 0.25], ["Pt", "4c", 0.25, 0.25, 0], ["O", "8f", 0.0931, 0.3223, 0.0202], ["O", "8f", 0.1544, 0.1406, 0.7394]], "relaxed_in": "r²SCAN", "starting_structure": "a guess, made by putting other elements into another crystal's structure, and relaxing or resizing it with learned potentials"}, "ground_state": {"method": "r²SCAN", "program": "dft", "energy_above_hull_meV_per_atom": 0, "magnetic_order": "antiferromagnetic", "kind_of_order_is_decided_in_this_method": false}, "notes_on_the_results": {"notes": ["Every transition is moved up by 1.20 eV, which makes the least direct gap 1.53 eV, as in HSE06. That is also its band gap.", "The transition across r²SCAN's least direct gap, at a point near k = (0.29, 0.17, −0.21), is forbidden or nearly so: its Kane energy 2|p|²/m is under 0.01 eV. No transition at that point up to 3.0 eV higher has a mean Kane energy of 1 eV.", "The polarisations' onsets lie close together: their spread, from where one reaches 1 per μm to where all do, is 0.04 eV.", "Up to 9 eV, the mean ε₂, smoothed by 0.1 eV, has 7 peaks, of which the lowest in energy and the most prominent are 1.3 at 1.8 eV, 5.8 at 3.1 eV, 4.5 at 4.2 eV and 7.4 at 8.3 eV.", "Light of 589 nm lies above the direct gap, so the index there is the real part of a complex one, which we haven't tested and which can change fast with the wavelength. The mean index rises by 0.4285 from 656 to 486 nm, for an Abbe number of 2.6, which doesn't count, since the crystal absorbs at or near those wavelengths.", "The mean indices, the absorption, its onsets and the efficiency are from n and k averaged over the three principal polarisations, whose permittivities are the eigenvalues of the complex tensor. The electronic permittivity is the mean of those eigenvalues in the static limit, and so needn't be the mean index squared. At 589 nm the three polarisations have indices of 1.90, 2.01 and 2.45, and coefficients 4πk/λ of 0.03, 0.05 and 0.02 per μm. Where the polarisations differ much, a real film or powder can be far from their mean, depending on its grains' size and orientation.", "Sunlight (AM1.5G) offers 28.1 mA/cm² above the band gap of 1.53 eV, of which a film 500 nm thick on a mirror, with no reflection at its front, absorbs 21.1. With only the radiative loss of a perfect absorber with that gap, a film's efficiency would be 23.7%. That is as uncertain as the absorption near the edge.", "The shift exceeds the gap that it corrects, so the strength of the absorption near the edge is uncertain. Where that absorption is strong, the index is uncertain too, even at long wavelengths. In a magnet one shift for all transitions is crude, and those within an ion's own shell, which colour many such crystals, are missing. If p, d or f levels of Pt form a band edge, spin–orbit coupling mixes them, which can brighten a weak or forbidden transition, though not one that parity forbids.", "HSE06 can hold up moments and open a false gap in a compound of a 4d or 5d metal that is really a metal, as many ruthenates and molybdates are.", "The remaining notes are on the crystal's structure and ground state.", "The magnetic order is undecided, since the lowest states are too close to rank with confidence.", "The gap depends on the order: in r²SCAN and on the same k-points, another state, with a net moment of 2.0 μB per formula unit, has a gap that is 0.16 eV narrower.", "Without a U, the gap in r²SCAN of a compound with moments on an open d shell can be several times too narrow."]}, "run_times": {"this_property": ["HSE06 single point with band energies (18 atoms, 24 k-points, bands at 6 k-points, spin-polarised): 40 s on 16 vCPUs (AMD EPYC).", "r²SCAN single point with independent-particle optics (18 atoms, 120 k-points, 60-point k-mesh for the optics, 147 bands, k·p interpolation between the k-points, spin-polarised): 63 s on 16 vCPUs (Intel Xeon).", "r²SCAN single point with independent-particle optics (18 atoms, 120 k-points, 1 k-point for the optics, 32 empty bands, spin-polarised): 63 s on 16 vCPUs (Intel Xeon).", "Together these used 44 vCPU-minutes."]}}